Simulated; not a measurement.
{"formula": "Ba3Bi2O7", "space_group": "I4/mmm", "property": "shifts of the vibrations at Γ with pressure", "method": {"name": "harmonic modes at Γ, from force constants by perturbation theory in r²SCAN, in cells with 2% less and more volume, with the shape and atoms relaxed", "program": "The DFT code, with our own scripts for the modes and their slopes", "known_error": "In our only test on a metal, Sb, the slope was nearly twice the measured one, while in 14 insulators without moments, half of 62 measured slopes, all under 10 cm⁻¹ per GPa, were met within 0.4."}, "notes": ["A Grüneisen parameter is −d ln ν/d ln V, and a slope is that times the frequency over the bulk modulus, both at zero pressure and 0 K.", "Under 50 cm⁻¹ neither a Grüneisen parameter nor a slope counts as a value, since a small error in the forces can change them much.", "In our tests, two codes' Grüneisen parameters differed by up to 0.15 for lines above 170 cm⁻¹, and mostly by up to 0.4 for those from 90 to 150, and none under 90 was compared. For a line near 90 cm⁻¹ that pressure softens fast, they were −5.9 and −4.4.", "In our tests on 20 non-magnetic metals in r²SCAN, 1.5 times the k-points along each axis changed the highest line's Grüneisen parameter by 3% or less in 18, and by 10 and 14% in the other two.", "The k-points can move a metal's low modes far: in our tests a denser mesh raised one by half in one metal, and made a large imaginary one real in another.", "Wavevectors q are in the reciprocal axes of the conventional cell.", "The vibrations are calculated without spin–orbit coupling, which can shift them with such heavy atoms."], "caution": "Some of these results are doubtful; see the notes after them.", "structure": {"cell": {"a": 4.376, "c": 22.163}, "sites": [["Ba", "2a", 0, 0, 0], ["Ba", "4e", 0, 0, 0.186], ["Bi", "4e", 0, 0, 0.3998], ["O", "2b", 0, 0, 0.5], ["O", "4e", 0, 0, 0.3006], ["O", "8g", 0, 0.5, 0.0987]], "relaxed_in": "r²SCAN", "starting_structure": "a calculated one from the Alexandria database"}, "values": {"highest_mode_slope_cm-1_per_GPa": 5.2, "highest_mode_gruneisen_parameter": 1.12, "least_gruneisen_parameter_of_modes_from_50_cm-1": -0.01, "modes": [{"frequency_cm-1": 44, "symmetry": "Eu", "allowed_in": "infrared", "gruneisen_parameter": null, "slope_cm-1_per_GPa": null, "kinetic_energy_and_motion": "Ba 95%"}, {"frequency_cm-1": 50, "symmetry": "Eg", "allowed_in": "Raman", "gruneisen_parameter": null, "slope_cm-1_per_GPa": null, "kinetic_energy_and_motion": "Ba 60%, Bi 33%"}, {"frequency_cm-1": 70, "symmetry": "Eu", "allowed_in": "infrared", "gruneisen_parameter": 4.1, "slope_cm-1_per_GPa": 2.7, "kinetic_energy_and_motion": "Ba 51%, O 30%, Bi 20%"}, {"frequency_cm-1": 80, "symmetry": "Eg", "allowed_in": "Raman", "gruneisen_parameter": 3.5, "slope_cm-1_per_GPa": 2.7, "kinetic_energy_and_motion": "Bi 45%, Ba 31%, O 25%"}, {"frequency_cm-1": 93, "symmetry": "A2u", "allowed_in": "infrared", "gruneisen_parameter": 3.3, "slope_cm-1_per_GPa": 2.9, "kinetic_energy_and_motion": "Ba 74%, Bi 17%"}, {"frequency_cm-1": 120, "symmetry": "A1g", "allowed_in": "Raman", "gruneisen_parameter": 2.3, "slope_cm-1_per_GPa": 2.6, "kinetic_energy_and_motion": "Bi 77%"}, {"frequency_cm-1": 128, "symmetry": "A2u", "allowed_in": "infrared", "gruneisen_parameter": 1.9, "slope_cm-1_per_GPa": 2.3, "kinetic_energy_and_motion": "Ba 80%, Bi 15%"}, {"frequency_cm-1": 136, "symmetry": "A1g", "allowed_in": "Raman", "gruneisen_parameter": 1.8, "slope_cm-1_per_GPa": 2.4, "kinetic_energy_and_motion": "Ba 90%"}, {"frequency_cm-1": 142, "symmetry": "Eu", "allowed_in": "infrared", "gruneisen_parameter": 0.1, "slope_cm-1_per_GPa": 0.2, "kinetic_energy_and_motion": "O 78%"}, {"frequency_cm-1": 173, "symmetry": "Eg", "allowed_in": "Raman", "gruneisen_parameter": -0.01, "slope_cm-1_per_GPa": 0.0, "kinetic_energy_and_motion": "O 84%"}, {"frequency_cm-1": 175, "symmetry": "Eu", "allowed_in": "infrared", "gruneisen_parameter": 0.58, "slope_cm-1_per_GPa": 1.0, "kinetic_energy_and_motion": "O 99%"}, {"frequency_cm-1": 192, "symmetry": "B2u", "allowed_in": "neither Raman nor infrared", "gruneisen_parameter": 0.55, "slope_cm-1_per_GPa": 1.0, "kinetic_energy_and_motion": "O 100%"}, {"frequency_cm-1": 198, "symmetry": "Eu", "allowed_in": "infrared", "gruneisen_parameter": 1.1, "slope_cm-1_per_GPa": 2.1, "kinetic_energy_and_motion": "O 80%, Bi 19%"}, {"frequency_cm-1": 198, "symmetry": "Eg", "allowed_in": "Raman", "gruneisen_parameter": 1.18, "slope_cm-1_per_GPa": 2.2, "kinetic_energy_and_motion": "O 87%"}, {"frequency_cm-1": 198, "symmetry": "B1g", "allowed_in": "Raman", "gruneisen_parameter": 0.8, "slope_cm-1_per_GPa": 1.5, "kinetic_energy_and_motion": "O 100%"}, {"frequency_cm-1": 227, "symmetry": "A2u", "allowed_in": "infrared", "gruneisen_parameter": 1.04, "slope_cm-1_per_GPa": 2.3, "kinetic_energy_and_motion": "O 77%, Bi 23%"}, {"frequency_cm-1": 322, "symmetry": "A1g", "allowed_in": "Raman", "gruneisen_parameter": 0.7, "slope_cm-1_per_GPa": 2.2, "kinetic_energy_and_motion": "O 90%"}, {"frequency_cm-1": 375, "symmetry": "A2u", "allowed_in": "infrared", "gruneisen_parameter": 3.14, "slope_cm-1_per_GPa": 11.3, "kinetic_energy_and_motion": "O 100%; stretches Bi–O"}, {"frequency_cm-1": 399, "symmetry": "A2u", "allowed_in": "infrared", "gruneisen_parameter": 1.66, "slope_cm-1_per_GPa": 6.4, "kinetic_energy_and_motion": "O 98%; stretches Bi–O"}, {"frequency_cm-1": 429, "symmetry": "Eg", "allowed_in": "Raman", "gruneisen_parameter": 2.97, "slope_cm-1_per_GPa": 12.2, "kinetic_energy_and_motion": "O 97%; stretches Bi–O"}, {"frequency_cm-1": 434, "symmetry": "Eu", "allowed_in": "infrared", "gruneisen_parameter": 2.88, "slope_cm-1_per_GPa": 12.0, "kinetic_energy_and_motion": "O 97%; stretches Bi–O"}, {"frequency_cm-1": 488, "symmetry": "A1g", "allowed_in": "Raman", "gruneisen_parameter": 1.12, "slope_cm-1_per_GPa": 5.2, "kinetic_energy_and_motion": "O 95%; stretches Bi–O"}], "bulk_modulus_GPa": 104, "percent_change_of_axes_for_1_percent_of_volume": {"a": 0.35, "c": 0.31}}, "ground_state": {"method": "r²SCAN", "program": "dft", "energy_above_hull_meV_per_atom": 21, "magnetic_order": "none"}, "notes_on_the_results": {"notes": ["If it's really a metal, free electrons largely hide the infrared lines.", "Its harmonic spectrum, by frozen waves, has a mode of 398i cm⁻¹ at q = (1/2, 1/2, 0), so the crystal may distort at 0 K, and all of this is for the undistorted structure.", "The remaining notes are on the crystal's structure and ground state.", "The crystal lies 21 meV per atom above another structure of this formula, one built by analogy with a form of Ba₃Sn₂O₇, in space group P2_1/m.", "By the formula's charges, its Bi has a partly filled s shell, so in the real crystal those ions may split into two valences and open a gap. In our tests BaBiO₃, SrBiO₃ and BiO₂ were metals with one Bi site, but had gaps in lower forms with two."]}, "run_times": {"this_property": ["r²SCAN relaxation in a fixed cell, 5 runs (12 atoms, 512 k-points): from 17 s (1 step) to 28 s (5 steps) on 16 vCPUs (Intel Xeon), summing to 1.9 min.", "r²SCAN DFPT Γ-point phonons with their ground state, 3 runs (12 atoms, 512 k-points): 51 to 64 min each on 16 vCPUs (Intel Xeon), summing to 2.9 h.", "Together these used 47 vCPU-hours."]}}